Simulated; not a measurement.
{"formula": "NbCrSi", "space_group": "P-62m", "property": "surface energy and work function", "of": {"face": "(1 0 -1 0)", "termination": "Nb, with Si at 0.46 Å beneath it as cut"}, "method": {"name": "r²SCAN on a slab", "program": "dft", "known_error": "In our r²SCAN tests on four faces of Fe and Ni, work functions were 0.25 to 1.0 eV too low, and Fe's mean surface energy matched measurement; other magnets' are untested."}, "notes": ["The slab was started in the crystal's magnetic order, and no other was tried at the face.", "The surface stress is rough: in our test on one face of a metal, it went from 0.8 to 1.9 N/m with the mesh and the thickness.", "The moments are sizes, for each element's outermost atoms, however deep those lie. Each is within a sphere whose radius is about 0.4 of its atom's shortest bond, so a change in that bond at the face changes the value by that alone.", "The cut breaks 17.0 Nb–Cr (2.85 Å), 17.0 Nb–Nb (3.37 Å), 17.0 Nb–Si (2.67 Å) and 8.5 Cr–Si (2.49 Å) bonds per nm², for the two new faces together.", "The slab is bare and stoichiometric. A learned potential (PET-OMat) chose its cut and starting positions, from which r²SCAN relaxed it. A reconstruction may have been missed, and no other thickness was tried.", "The remaining notes are on the crystal's structure and ground state.", "r²SCAN puts the magnetic metals Cr, Fe and Co too low in energy beside many of their compounds, so one that has been made can seem unstable, most of all where that element is among its competing phases.", "r²SCAN can give a metal moments that are too large, or that the real one lacks, and can choose the wrong order."], "caution": "The crystal's structure or ground state is in some doubt; see the notes after the results.", "structure": {"cell": {"a": 6.467, "c": 3.647}, "sites": [["Nb", "3f", 0.4158, 0, 0], ["Cr", "3g", 0.7553, 0, 0.5], ["Si", "1a", 0, 0, 0], ["Si", "2d", "1/3", "2/3", 0.5]], "relaxed_in": "r²SCAN", "starting_structure": "a calculated one from the Materials Project", "slab": {"atoms": 18, "thickness_A": 11.2, "surface_cell": {"a": 3.65, "b": 6.47, "gamma": 90.0}}}, "values": {"surface_energy_J_per_m2": 2.79, "work_function_eV": 4.04, "tensile_surface_stress_averaged_over_directions_N_per_m": 2.4, "outer_atoms_move_out_from_slab_middle_A": {"Nb": -0.23}, "moment_within_spheres_of_topmost_atoms_μB": {"Nb": 0.71, "Cr": 2.85}, "their_moment_within_spheres_in_the_crystal_μB": {"Nb": 0.31, "Cr": 2.36}}, "ground_state": {"method": "r²SCAN", "program": "dft", "energy_above_hull_meV_per_atom": 29, "magnetic_order": "ferromagnetic"}, "notes_on_the_results": {"notes": ["The remaining notes are on the crystal's structure and ground state.", "The crystal lies 29 meV per atom above another structure of this formula, one from our own calculations in space group Pnma."]}, "run_times": {"this_property": ["The learned potential PET-OMat, first guess at the structure, which DFT may not use (9 atoms): 9 s on 4 vCPUs (AMD EPYC).", "The learned potential PET-OMat, screening and relaxations of candidate slabs, 3 runs (at most 96 atoms): from 28 s (1 face) to 2.9 min (11 faces) on 16 vCPUs (AMD EPYC), summing to 4.2 min.", "r²SCAN relaxation in a fixed cell, 3 runs (spin-polarised, cell with vacuum): from 61 s (18 atoms, 60 k-points, 5 steps) to 2.9 min (45 atoms, 25 k-points, 6 steps) on 16 vCPUs (AMD EPYC), summing to 5.1 min.", "r²SCAN single point, 6 runs (spin-polarised): from 23 s (9 atoms, 1,458 k-points) to 3.6 min (45 atoms, 64 k-points, cell with vacuum) on 16 vCPUs (AMD EPYC), summing to 8.2 min.", "Together these used 4.7 vCPU-hours.", "These runs were for 3 cuts of its faces together."]}}